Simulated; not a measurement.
{"formula": "GaBF4", "space_group": "Pnma", "property": "phonon spectrum", "method": {"name": "harmonic phonons by finite displacements in r²SCAN", "program": "The DFT code for the forces and phonopy 4.13 for the interpolation, with our own scripts for the force constants and sums", "known_error": "In our tests of r²SCAN on insulators without moments, the highest optical frequency at Γ, without any longitudinal shift, was typically 1.3% from the measured one (91 crystals) and the entropy at 298 K 1.2% (62), with nine in ten within about 6 and 4%, but one soft polar mode was 30% too low."}, "notes": ["The force constants are from frozen waves at 8 distinct wavevectors, on a superlattice that is at least 10 Å across.", "The LO–TO splitting is from Born charges and ε∞ found by perturbation theory with r²SCAN.", "The optical frequencies at Γ are without the shift of the longitudinal modes.", "The sums over the modes are given whether or not the crystal survives to each temperature, and leave out anharmonicity and thermal expansion.", "An instability between the calculated wavevectors could be missed, as could a weak one to a uniform strain.", "The Debye temperature is that of a Debye spectrum with the same mean frequency, and can lie far from the usual one, which rests on the sound waves.", "The dispersion's lines are in the reciprocal axes of the conventional cell, and run from Γ up to the wave that doubles the primitive cell. A point with * is interpolated, which is least sure for the lowest branches, and can make a real mode imaginary. At ζ = 0 the longitudinal modes have their shift for that direction.", "Wavevectors q are in the reciprocal axes of the conventional cell.", "The remaining notes are on the crystal's structure and ground state.", "The gap of a halide in r²SCAN is typically 25 to 35% too narrow, by our tests."], "structure": {"cell": {"a": 8.698, "b": 5.434, "c": 7.098}, "sites": [["Ga", "4c", 0.1929, 0.25, 0.1842], ["B", "4c", 0.076, 0.25, 0.6778], ["F", "4c", 0.1923, 0.25, 0.5396], ["F", "4c", 0.4312, 0.25, 0.9039], ["F", "8d", 0.0943, 0.0388, 0.791]], "relaxed_in": "r²SCAN", "starting_structure": "a calculated one from the Alexandria database"}, "values": {"has_imaginary_modes": false, "highest_frequency_cm-1": 1153, "optical_frequencies_at_gamma_cm-1": [30, 38, 39, 43, 44, 45, 46, 54, 55, 58, 61, 62, 64, 70, 72, 72, 73, 75, 81, 82, 82, 83, 84, 85, 87, 90, 90, 91, 97, 101, 104, 128, 137, 342, 342, 344, 346, 347, 349, 353, 358, 503, 507, 508, 508, 509, 509, 515, 515, 516, 518, 523, 529, 762, 763, 763, 765, 997, 1000, 1001, 1004, 1006, 1015, 1017, 1025, 1072, 1079, 1103, 1147], "highest_longitudinal_frequency_at_gamma_cm-1": 1153, "frequencies_at_zone_boundary_cm-1": {"q = (1/2, 0, 0)": [24, 24, 29, 29, 42, 42, 46, 46, 48, 48, 55, 55, 56, 56, 68, 68, 68, 68, 73, 73, 80, 80, 82, 82, 86, 86, 92, 92, 95, 95, 97, 97, 101, 101, 155, 155, 342, 342, 346, 346, 350, 350, 352, 352, 505, 505, 508, 508, 508, 508, 515, 515, 521, 521, 525, 525, 762, 762, 764, 764, 999, 999, 1005, 1005, 1010, 1010, 1019, 1019, 1091, 1091, 1150, 1150], "q = (0, 0, 1/2)": [28, 28, 29, 29, 44, 44, 46, 46, 51, 51, 56, 56, 59, 59, 65, 65, 66, 66, 71, 71, 80, 80, 84, 84, 85, 85, 96, 96, 102, 102, 104, 104, 115, 115, 140, 140, 340, 340, 345, 345, 348, 348, 352, 352, 505, 505, 508, 508, 510, 510, 514, 514, 519, 519, 525, 525, 762, 762, 764, 764, 1001, 1001, 1008, 1008, 1010, 1010, 1065, 1065, 1076, 1076, 1119, 1119], "q = (0, 1/2, 1/2)": [29, 29, 31, 31, 42, 42, 46, 46, 49, 49, 58, 58, 64, 64, 65, 65, 68, 68, 76, 76, 76, 76, 82, 82, 87, 87, 90, 90, 96, 96, 99, 99, 122, 122, 133, 133, 340, 340, 341, 341, 348, 348, 363, 363, 505, 505, 508, 508, 513, 513, 514, 514, 518, 518, 521, 521, 762, 762, 762, 762, 1002, 1002, 1006, 1006, 1014, 1014, 1070, 1070, 1077, 1077, 1119, 1119], "q = (1/2, 1/2, 1/2)": [30, 30, 30, 30, 46, 46, 46, 46, 57, 57, 57, 57, 66, 66, 66, 66, 68, 68, 68, 68, 80, 80, 80, 80, 90, 90, 90, 90, 98, 98, 98, 98, 124, 124, 124, 124, 341, 341, 341, 341, 356, 356, 356, 356, 506, 506, 506, 506, 514, 514, 514, 514, 519, 519, 519, 519, 762, 762, 762, 762, 1001, 1001, 1001, 1001, 1045, 1045, 1045, 1045, 1097, 1097, 1097, 1097], "q = (0, 1/2, 0)": [32, 32, 37, 37, 38, 38, 45, 45, 48, 48, 58, 58, 61, 61, 70, 70, 71, 71, 73, 73, 76, 76, 78, 78, 85, 85, 92, 92, 96, 96, 102, 102, 102, 102, 119, 119, 343, 343, 345, 345, 348, 348, 365, 365, 506, 506, 508, 508, 513, 513, 514, 514, 519, 519, 519, 519, 762, 762, 763, 763, 999, 999, 1004, 1004, 1018, 1018, 1059, 1059, 1087, 1087, 1108, 1108], "q = (1/2, 0, 1/2)": [33, 33, 37, 37, 41, 41, 44, 44, 50, 50, 58, 58, 65, 65, 67, 67, 68, 68, 69, 69, 78, 78, 83, 83, 86, 86, 95, 95, 101, 101, 103, 103, 116, 116, 141, 141, 341, 341, 345, 345, 346, 346, 350, 350, 506, 506, 508, 508, 509, 509, 514, 514, 521, 521, 526, 526, 762, 762, 764, 764, 1004, 1004, 1005, 1005, 1015, 1015, 1033, 1033, 1096, 1096, 1123, 1123], "q = (1/2, 1/2, 0)": [34, 34, 34, 34, 43, 43, 43, 43, 56, 56, 56, 56, 67, 67, 67, 67, 70, 70, 70, 70, 75, 75, 75, 75, 87, 87, 87, 87, 103, 103, 103, 103, 106, 106, 106, 106, 343, 343, 343, 343, 358, 358, 358, 358, 506, 506, 506, 506, 514, 514, 514, 514, 519, 519, 519, 519, 762, 762, 762, 762, 1004, 1004, 1004, 1004, 1034, 1034, 1034, 1034, 1098, 1098, 1098, 1098]}, "dispersion_cm-1": {"(ζ, 0, 0)": {"ζ = 0": [0, 0, 0, 30, 38, 39, 43, 45, 46, 47, 54, 55, 58, 62, 64, 67, 70, 72, 72, 75, 81, 82, 82, 83, 84, 85, 87, 89, 90, 91, 97, 101, 104, 128, 137, 162, 342, 342, 344, 346, 347, 349, 353, 358, 503, 507, 508, 508, 509, 509, 515, 515, 516, 522, 523, 529, 762, 763, 763, 765, 997, 1000, 1001, 1004, 1006, 1015, 1020, 1025, 1079, 1103, 1147, 1153], "ζ = 1/4*": [13, 16, 23, 30, 36, 43, 44, 45, 46, 47, 54, 55, 59, 60, 66, 67, 69, 71, 74, 77, 78, 80, 82, 84, 84, 85, 86, 91, 92, 92, 98, 99, 103, 115, 146, 160, 342, 342, 344, 348, 348, 348, 352, 356, 503, 507, 507, 508, 508, 509, 515, 515, 518, 523, 523, 528, 762, 762, 763, 764, 998, 1000, 1003, 1005, 1007, 1014, 1019, 1023, 1083, 1099, 1148, 1152], "ζ = 1/2": [24, 24, 29, 29, 42, 42, 46, 46, 48, 48, 55, 55, 56, 56, 68, 68, 68, 68, 73, 73, 80, 80, 82, 82, 86, 86, 92, 92, 95, 95, 97, 97, 101, 101, 155, 155, 342, 342, 346, 346, 350, 350, 352, 352, 505, 505, 508, 508, 508, 508, 515, 515, 521, 521, 525, 525, 762, 762, 764, 764, 999, 999, 1005, 1005, 1010, 1010, 1019, 1019, 1091, 1091, 1150, 1150]}, "(0, ζ, 0)": {"ζ = 0": [0, 0, 0, 30, 38, 39, 43, 44, 45, 46, 55, 58, 61, 62, 64, 68, 70, 72, 72, 73, 75, 81, 82, 83, 84, 85, 87, 89, 90, 91, 97, 101, 104, 128, 137, 154, 342, 342, 344, 346, 347, 349, 354, 358, 503, 507, 508, 509, 509, 510, 515, 515, 516, 518, 523, 529, 761, 763, 763, 765, 1000, 1001, 1004, 1006, 1015, 1017, 1025, 1072, 1079, 1103, 1103, 1147], "ζ = 1/4*": [23, 25, 29, 38, 39, 40, 45, 46, 47, 48, 56, 57, 58, 62, 63, 69, 72, 72, 74, 76, 77, 78, 79, 81, 85, 86, 86, 89, 90, 97, 98, 101, 104, 115, 119, 145, 343, 343, 343, 347, 351, 354, 355, 358, 504, 506, 508, 509, 510, 513, 514, 515, 518, 519, 520, 525, 762, 762, 762, 764, 1000, 1001, 1002, 1006, 1014, 1023, 1036, 1072, 1074, 1101, 1101, 1131], "ζ = 1/2": [32, 32, 37, 37, 38, 38, 45, 45, 48, 48, 58, 58, 61, 61, 70, 70, 71, 71, 73, 73, 76, 76, 78, 78, 85, 85, 92, 92, 96, 96, 102, 102, 102, 102, 119, 119, 343, 343, 345, 345, 348, 348, 365, 365, 506, 506, 508, 508, 513, 513, 514, 514, 519, 519, 519, 519, 762, 762, 763, 763, 999, 999, 1004, 1004, 1018, 1018, 1059, 1059, 1087, 1087, 1108, 1108]}, "(0, 0, ζ)": {"ζ = 0": [0, 0, 0, 30, 38, 39, 43, 44, 46, 54, 55, 58, 61, 61, 62, 64, 70, 72, 72, 73, 81, 82, 82, 82, 84, 85, 87, 89, 90, 91, 97, 101, 104, 116, 137, 163, 342, 343, 344, 346, 347, 349, 353, 358, 504, 507, 508, 508, 509, 509, 515, 515, 516, 518, 523, 529, 761, 763, 763, 765, 997, 1000, 1001, 1006, 1015, 1017, 1025, 1072, 1079, 1088, 1103, 1151], "ζ = 1/4*": [15, 16, 27, 35, 38, 40, 42, 46, 47, 54, 56, 57, 60, 60, 63, 64, 67, 68, 74, 76, 79, 83, 83, 84, 84, 86, 92, 92, 98, 98, 100, 104, 104, 114, 135, 157, 341, 343, 344, 344, 346, 350, 353, 355, 505, 506, 508, 508, 509, 510, 515, 515, 518, 519, 523, 528, 762, 762, 763, 764, 999, 1002, 1004, 1005, 1013, 1014, 1040, 1074, 1078, 1083, 1106, 1140], "ζ = 1/2": [28, 28, 29, 29, 44, 44, 46, 46, 51, 51, 56, 56, 59, 59, 65, 65, 66, 66, 71, 71, 80, 80, 84, 84, 85, 85, 96, 96, 102, 102, 104, 104, 115, 115, 140, 140, 340, 340, 345, 345, 348, 348, 352, 352, 505, 505, 508, 508, 510, 510, 514, 514, 519, 519, 525, 525, 762, 762, 764, 764, 1001, 1001, 1008, 1008, 1010, 1010, 1065, 1065, 1076, 1076, 1119, 1119]}}, "density_of_states": {"bin_width_cm-1": 100, "percent_of_modes": [42, 8, 0, 11, 0, 17, 0, 6, 0, 1, 13, 3]}, "mean_frequency_cm-1": 377, "mean_frequency_by_element_cm-1": {"Ga": 66, "B": 890, "F": 327}, "debye_temperature_of_the_mean_frequency_K": 724, "widest_gap_cm-1": 232, "branch_groups": [{"branches": 36, "range_cm-1": [0, 163], "kinetic_energy_percent": {"F": 63, "Ga": 33}}, {"branches": 8, "range_cm-1": [339, 365], "kinetic_energy_percent": {"F": 100}}, {"branches": 12, "range_cm-1": [503, 529], "kinetic_energy_percent": {"F": 93}}, {"branches": 4, "range_cm-1": [761, 765], "kinetic_energy_percent": {"F": 100}}, {"branches": 12, "range_cm-1": [995, 1153], "kinetic_energy_percent": {"B": 81, "F": 19}}], "zero_point_energy_meV_per_atom": 70.2, "vibrational_free_energy_meV_per_atom": {"50 K": 69, "100 K": 63, "200 K": 44, "298 K": 17, "600 K": -101, "1000 K": -311}, "vibrational_entropy_J_per_K_mol_atoms": {"50 K": 6.6, "100 K": 13.8, "200 K": 23.2, "298 K": 30.0, "600 K": 44.3, "1000 K": 56.1}, "isochoric_heat_capacity_J_per_K_mol_atoms": {"50 K": 8.7, "100 K": 11.9, "200 K": 15.6, "298 K": 18.3, "600 K": 22.3, "1000 K": 23.9}, "isochoric_specific_heat_at_298_K_J_per_g_K": 0.7, "mean_on_site_force_constant_N_per_m": {"Ga": 26, "B": 576, "F": 208}, "rms_displacement_along_one_axis_at_298_K_Å": {"Ga": 0.223, "B": 0.177, "F": 0.233}, "rms_displacement_along_one_axis_at_0_K_Å": {"Ga": 0.068, "B": 0.067, "F": 0.086}, "rms_displacement_by_axis_at_298_K_Å": {"Ga": {"a": 0.204, "b": 0.224, "c": 0.239}, "B": {"a": 0.186, "b": 0.167, "c": 0.177}, "F": {"a": 0.244, "b": 0.222, "c": 0.233}}}, "ground_state": {"method": "r²SCAN", "program": "dft", "energy_above_hull_meV_per_atom": 11, "magnetic_order": "none"}, "notes_on_the_results": {"notes": ["The zone's boundary is listed only where a wave doubles the cell. The softest mode there has 66% of its kinetic energy on Ga and 30% on F, and moves the atoms mostly along c. Ga moves furthest."]}, "run_times": {"this_property": ["r²SCAN single point, 23 runs (24 atoms, 32 k-points): 18 to 24 s each on 4 vCPUs (AMD EPYC), summing to 8.7 min.", "r²SCAN single point, 71 runs (48 atoms, 16 k-points): 8 to 18 s each on 16 vCPUs (AMD EPYC), summing to 16 min.", "r²SCAN DFPT permittivity and Born charges with their ground state (24 atoms, 36 k-points, further k-points of its own for the field's response): 15 s on 16 vCPUs (AMD EPYC).", "phonopy, phonon spectrum and thermal properties from given force constants (24 atoms): 5 s on 4 vCPUs (AMD EPYC).", "phonopy, phonon density of states from given force constants (24 atoms): 3 s on 4 vCPUs (AMD EPYC).", "phonopy, phonon dispersion from given force constants (24 atoms): 2 s on 4 vCPUs (AMD EPYC).", "Together these used 5.0 vCPU-hours."]}}